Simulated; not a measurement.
{"what": "The least recoil energy that knocks TiO₂ off a surface, as in sputtering and in the ion step of plasma atomic layer etching", "surface": "bare TiN(100), then modified (N replaced by 2 O: 1 in the cell, or 1.4 per nm²)", "kick": "It's given to the group TiO₂, led by its Ti, with ligands that it shared with its neighbours, along the outward normal. All its atoms get the same velocity, whereas a real collision usually hits one. Of a recoil of the Ti alone, only 60% would be the motion of the group as a whole, so its threshold could be quite different.", "series": "Other records change the material, its ending, the modifier, its coverage, the kicked atoms or the angle.", "method": "Born–Oppenheimer molecular dynamics in plane-wave PAW DFT, with r²SCAN in VASP, a cutoff of 400 eV and no dipole correction. It has a shifted 2×2 mesh, Gaussian smearing of 0.2 eV, whose free energy it follows, and the PAW files N, O and Ti_pv.", "search": "The kicked atoms are given one common velocity, and the rest start still, at 0 K. Velocity Verlet moves them on VASP's forces, with no thermostat and a time step that keeps each move under about 0.1 Å. As bonds stretch, the electrons are solved again from spin-polarised starts, and a lower state is taken. A trial near the threshold then goes back to about where that state became the lower. The energy that it still gains is added to the outward motion of the kicked atoms and their ligands. A trial ends once the leading atom has turned back, or has come clear, with whatever it carries, by 2.5 Å more than the covalent radii's sum and at least 4 Å, or by 0.8 Å less once it's over the whole slab and pulled by under 0.2 eV/Å. One that does neither in 1.6 ps or 700 steps, or that nears the slab's next image, counts as not leaving. One that is clear counts as leaving if it has energy to spare. That is its kinetic energy along the normal, less the binding that remains and the numerical drift of the total energy, of which a hot molecule, or one with atoms that weren't kicked, is charged only its rise's share. The binding comes from the slab and the fragment calculated apart, each neutral and as it stands. Kicks are tried until one that takes it off and one that doesn't lie within 6%. That assumes that a stronger kick never does less, which can fail where the atom runs into others or can take them with it. Where that seemed likely, a weaker kick was tried too.", "limits": "This is one site and one direction, and counts only the first flight. What leaves is taken to be neutral, and the electrons stay in their lowest state that was found. Their total spin is free to change, which a real flight may be too quick for, and would then cost more. There are no vibrations, which would spread the threshold, and no spin–orbit coupling, which would lower it for a heavy open-shell atom. It isn't the ion energy at which sputtering begins, since an ion passes on only part of its energy, and that has to be turned outwards.", "check_against_measurements": "Three thresholds in r²SCAN were checked against electron-beam damage. A threshold's largest part is the energy to free an atom, which was checked by 24 elements' cohesive energies, without zero-point or spin–orbit terms. In r²SCAN those are a mean of 0.36 eV (6%) off, and the differences between elements 0.51 eV (25%), of which 94% have the right sign. The three thresholds meet the marks that were set beforehand, and those differences miss theirs, of 20%. Neither check has a surface of this sort, so it's unchecked.", "slab": "Ti₃₂N₃₁O₂, over 71 Å². The slab was cut from the bulk crystal, with 4 atomic layers. The lowest 2 are held at the bulk's places. The modified layer is the lowest, in r²SCAN+rVV10 in our DFT code, of those that learned potentials proposed after 5,411 trial structures. A plasma leaves a layer that is less ordered, and often thicker. Its lattice is r²SCAN+rVV10's, from our DFT code. Its free atoms were relaxed in r²SCAN in VASP, to a largest force of 0.03 eV/Å.", "threshold_in_r²SCAN": {"eV": 12.5, "between_eV": [12.46, 13.15], "found": "where the spare energy vanishes, by interpolation", "the_Ti_leaves_just_above_it_as": "TiO₂", "ratio_to_the_frozen_removal_energy": 1.06, "note": "After a kick of 12.46 eV, TiO₂ comes clear, but too slowly along the normal to get away. It then still has 0.8 eV of sideways motion, and wasn't followed further, so it might bounce off, and a kick under this threshold remove it in the end."}, "the_kicked_atoms": {"about": "In r²SCAN, before the kick. Bonds are judged by distance, up to 1.25 times the covalent radii's sum, but none is counted between a compound's cations, and only one for an H on a non-metal. Bader's charges scatter by about 0.1 e between like atoms.", "kicked_mass_Da": 79.9, "depth_of_the_Ti_under_the_highest_atom_Å": 1.65, "bonds_to_the_rest_Å": {"Ti–N": [2.14, 2.17, 2.17, 2.64], "O–Ti": [2.13, 2.21, 2.22, 2.22]}, "bonds_within_the_group_Å": {"Ti–O": [1.66, 2.21]}, "Bader_charges_e": {"the_kicked_Ti": 1.96, "the_whole_group": -0.38, "mean_of_the_atoms_that_hold_it": {"N": -1.7, "Ti": 1.79}}}, "frozen_removal_energy": {"about": "The energy to take the kicked atoms far away with every atom frozen, theirs and the slab's, as single points on the r²SCAN structure. The slab and the free atoms are each neutral, and each the lowest that a few starting spins led to. The other methods start from r²SCAN's electronic states, and only rVV10 has long-range dispersion. Nothing relaxes, so it's more than a desorption energy.", "eV": {"r²SCAN": 11.78, "r²SCAN+rVV10": 12.19, "PBEsol": 11.71, "RPBE": 9.76}, "the_methods": "agree that it costs energy", "spread_eV": 2.43, "spread_%_of_r²SCAN's": 20.6, "moments_in_r²SCAN_μB": {"free TiO₂": 0, "the slab that is left": 0.0}}, "trials_in_r²SCAN": [{"kick_eV": 12.46, "outcome": "TiO₂ comes clear, but would fall back", "after_fs": 177, "steps_calculated": 72, "highest_rise_of_the_group's_centre_Å": 4.13, "kinetic_energy_along_the_normal_eV": 0.23, "binding_that_remains_eV": 0.24, "spare_eV": -0.07, "gained_by_changes_of_spin_state_eV": 0.04, "drift_of_the_total_energy_%_of_the_kick": 0.7}, {"kick_eV": 13.15, "outcome": "TiO₂ leaves", "after_fs": 152, "steps_calculated": 65, "highest_rise_of_the_group's_centre_Å": 4.53, "kinetic_energy_along_the_normal_eV": 1.25, "binding_that_remains_eV": 0.36, "spare_eV": 0.91, "gained_by_changes_of_spin_state_eV": 0.07, "drift_of_the_total_energy_%_of_the_kick": -0.2}, {"kick_eV": 16.79, "outcome": "TiO₂ leaves", "after_fs": 94, "steps_calculated": 52, "highest_rise_of_the_group's_centre_Å": 4.28, "kinetic_energy_along_the_normal_eV": 5.37, "binding_that_remains_eV": 0.56, "spare_eV": 4.8, "gained_by_changes_of_spin_state_eV": 0.01, "drift_of_the_total_energy_%_of_the_kick": 0.1}], "the_slowest_flight_that_left": {"about": "In r²SCAN, after the kick of 13.15 eV. The rise, the kinetic energy and the pull are along the normal, for the centre of mass of the kicked atoms with any ligands that hung on them, less any that have broken away. Their moment is that within the PAW spheres, which hold only part of it.", "columns": ["fs", "rise_Å", "kinetic_energy_eV", "the_cell's_potential_energy_eV", "pull_back_eV_per_Å", "moment_μB"], "rows": [[9.37, 0.52, 11.93, 1.18, 4.15, 0.0], [19.65, 1.04, 9.42, 3.45, 5.07, 0.0], [31.22, 1.55, 6.88, 5.42, 4.54, 0.41], [44.32, 2.04, 4.96, 6.8, 3.18, 0.32], [59.04, 2.52, 3.85, 8.57, 1.85, 0.36], [77.97, 3.05, 2.76, 9.5, 2.27, 0.7], [97.62, 3.51, 1.85, 9.95, 1.57, 0.65], [122.35, 4.0, 1.48, 10.0, 0.34, 0.34], [151.57, 4.53, 1.25, 9.29, 0.15, 0.17]], "hardest_pull_eV_per_Å": 5.32, "at_a_rise_of_Å": 0.96, "as_TiO₂_comes_clear": {"angle_from_the_normal_deg": 29, "kinetic_energy_of_its_sideways_motion_eV": 0.37, "kinetic_energy_of_its_rotation_and_vibration_eV": 1.64, "kinetic_energy_of_the_slab_eV": 0.56, "largest_move_of_an_atom_of_the_slab_Å": 0.23}}, "tests_of_the_method": {"The frozen removal energy in r²SCAN on a shifted 4×4 mesh": {"eV": 11.88, "difference_eV": 0.1, "difference_%": 0.9}}, "structure": {"about": "In Å, with atoms counted from 0.", "cell": [[8.449, 0.0, 0.0], [0.0, 8.449, 0.0], [0.0, 0.0, 22.5]], "symbols": ["Ti", "Ti", "Ti", "Ti", "Ti", "Ti", "Ti", "Ti", "N", "N", "N", "N", "N", "N", "N", "N", "Ti", "Ti", "Ti", "Ti", "Ti", "Ti", "Ti", "Ti", "N", "N", "N", "N", "N", "N", "N", "N", "Ti", "Ti", "Ti", "Ti", "Ti", "Ti", "Ti", "Ti", "N", "N", "N", "N", "N", "N", "N", "N", "Ti", "Ti", "Ti", "Ti", "Ti", "Ti", "Ti", "Ti", "N", "N", "N", "N", "N", "N", "N", "O", "O"], "positions": [[2.112, 4.224, 2.0], [4.224, 6.336, 2.0], [2.112, 0.0, 2.0], [4.224, 2.112, 2.0], [6.336, 4.224, 2.0], [0.0, 6.336, 2.0], [6.336, 0.0, 2.0], [0.0, 2.112, 2.0], [4.224, 4.224, 2.0], [6.336, 6.336, 2.0], [4.224, 0.0, 2.0], [6.336, 2.112, 2.0], [0.0, 4.224, 2.0], [2.112, 6.336, 2.0], [0.0, 0.0, 2.0], [2.112, 2.112, 2.0], [4.224, 4.224, 4.112], [6.336, 6.336, 4.112], [4.224, 0.0, 4.112], [6.336, 2.112, 4.112], [0.0, 4.224, 4.112], [2.112, 6.336, 4.112], [0.0, 0.0, 4.112], [2.112, 2.112, 4.112], [6.336, 4.224, 4.112], [0.0, 6.336, 4.112], [6.336, 0.0, 4.112], [0.0, 2.112, 4.112], [2.112, 4.224, 4.112], [4.224, 6.336, 4.112], [2.112, 0.0, 4.112], [4.224, 2.112, 4.112], [6.379, 4.224, 6.209], [-0.01, 6.269, 6.26], [6.335, 0.0, 6.317], [-0.01, 2.18, 6.26], [2.067, 4.224, 6.257], [4.236, 6.326, 6.297], [2.114, 0.0, 6.284], [4.236, 2.123, 6.297], [-0.006, 4.224, 6.247], [2.111, 6.339, 6.261], [0.004, 0.0, 6.279], [2.111, 2.109, 6.261], [4.22, 4.224, 6.284], [6.335, 6.332, 6.265], [4.222, 0.0, 6.268], [6.335, 2.116, 6.265], [0.04, 4.224, 8.885], [2.11, 6.361, 8.293], [0.037, 0.0, 8.294], [2.11, 2.087, 8.293], [4.145, 4.224, 8.298], [6.347, 6.442, 8.3], [4.197, 0.0, 8.311], [6.347, 2.007, 8.3], [4.241, 6.309, 8.465], [2.107, 0.0, 8.463], [4.241, 2.139, 8.465], [-0.008, 2.107, 8.392], [6.345, 0.0, 8.49], [-0.008, 6.341, 8.392], [2.131, 4.224, 8.414], [6.349, 4.224, 8.341], [-0.069, 4.222, 10.537]], "held_atoms": [0, 1, 2, 3, 4, 5, 6, 7, 8, 9, 10, 11, 12, 13, 14, 15, 16, 17, 18, 19, 20, 21, 22, 23, 24, 25, 26, 27, 28, 29, 30, 31], "kicked_atoms": [48, 64, 63], "direction_of_the_kick": [0, 0, 1], "moves_of_over_0.2_Å_by_the_end_of_the_trial_at_13.15_eV": {"Ti 48": [-0.98, 0.0, 4.71], "Ti 50": [0.19, 0.0, 0.12], "N 56": [0.08, -0.06, 0.21], "N 58": [0.08, 0.06, 0.21], "O 63": [0.15, 0.0, 3.85], "O 64": [-1.43, 0.01, 4.68]}}, "run_times": ["r²SCAN relaxation in VASP (65 atoms): 1,278 s on 32 vCPUs (AMD EPYC).", "single point in VASP (r²SCAN), 7 runs (62 to 65 atoms): 172 to 1,591 s each on 32 vCPUs (AMD EPYC, Intel Xeon).", "single points of a free atom or molecule in VASP, in several spin states (r²SCAN), 4 runs (3 atoms): 119 to 245 s each on 16 vCPUs (AMD EPYC, Intel Xeon).", "a leg of a r²SCAN trajectory in VASP, 10 runs (65 atoms): 2,600 to 5,475 s each on 32 vCPUs (AMD EPYC, Intel Xeon).", "single points in VASP (r²SCAN, r²SCAN+rVV10, PBEsol, RPBE), 2 runs (62 to 65 atoms): 248 to 255 s each on 32 vCPUs (Intel Xeon).", "single points of a free atom or molecule in VASP, in several spin states (r²SCAN, r²SCAN+rVV10, PBEsol, RPBE) (3 atoms): 622 s on 16 vCPUs (Intel Xeon).", "r²SCAN single point in VASP, with Bader's charges by critic2 (65 atoms): 216 s on 32 vCPUs (AMD EPYC)."]}